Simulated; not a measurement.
{"formula": "WCr2Ni9", "space_group": "P4/mmm", "property": "electric field gradients and quadrupole couplings", "method": {"name": "r²SCAN", "program": "our DFT code", "known_error": "In our tests on 74 crystals, none a known magnet or with a U, 83 quadrupole couplings lay typically 10% from the measured ones, but small ones can be far off, and in four salts with nearly degenerate d orbitals Fe's Mössbauer splittings were mostly 1.6 to 3 times too large."}, "notes": ["The gradients are for atoms at rest. Vzz is the tensor's principal value of largest size. A coupling is the size of eQVzz/h, for the isotope's tabulated quadrupole moment Q (Stone, IAEA, INDC(NDS)-0833, 2021). A site's number counts its element's sites in the structure's order.", "Spin–orbit coupling is left out, which can move the gradients at and beside W. In our tests it moved some heavy elements' by next to nothing, and Bi's in Bi₂Se₃ by over half.", "The gradient at Ni1, Ni2, Ni3 and Ni4 is less sure than the known error says. In our repeats of gradients over 0.3 × 10²¹ V/m² that passed our other checks, our DFT code's and VASP's sizes differed by over a quarter at 17 of 48 sites of Ni and 12 of 44 of Ir, against 4% of all others.", "The gradients are those of the magnetic state, whose order, uneven filling of the orbitals or slight distortion can give a site a gradient or an asymmetry that the structure's symmetry forbids. Where it makes a site's atoms differ, the largest is given. An NQR line leaves out the hyperfine field of that order, which would split it.", "The remaining notes are on the crystal's structure and ground state.", "r²SCAN puts the magnetic metals Cr, Fe and Co too low in energy beside many of their compounds, so one that has been made can seem unstable, most of all where that element is among its competing phases.", "r²SCAN can give a metal moments that are too large, or that the real one lacks, and can choose the wrong order."], "caution": "Some of these results are doubtful; see the notes after them.", "structure": {"cell": {"a": 3.569, "c": 10.645}, "sites": [["W", "1a", 0, 0, 0], ["Cr", "2g", 0, 0, 0.34], ["Ni", "1c", 0.5, 0.5, 0], ["Ni", "2e", 0, 0.5, 0.5], ["Ni", "2h", 0.5, 0.5, 0.3322], ["Ni", "4i", 0, 0.5, 0.1651]], "relaxed_in": "r²SCAN", "starting_structure": "a calculated one from the Alexandria database"}, "values": {"sites": {"W": {"Vzz_1e21_V_per_m2": null}, "Cr": {"Vzz_1e21_V_per_m2": -0.55, "asymmetry": 0.0, "Vzz_axis": "along c", "isotope": "53Cr", "quadrupole_coupling_size_MHz": 2.0, "highest_NQR_line_MHz": 1.0}, "Ni1": {"Vzz_1e21_V_per_m2": -2.99, "asymmetry": 0.0, "isotope": "61Ni", "quadrupole_coupling_size_MHz": 11.7, "highest_NQR_line_MHz": 5.87}, "Ni2": {"Vzz_1e21_V_per_m2": -3.13, "asymmetry": 0.03, "isotope": "61Ni", "quadrupole_coupling_size_MHz": 12.2, "highest_NQR_line_MHz": 6.12}, "Ni3": {"Vzz_1e21_V_per_m2": -2.02, "asymmetry": 0.0, "isotope": "61Ni", "quadrupole_coupling_size_MHz": 7.9, "highest_NQR_line_MHz": 3.95}, "Ni4": {"Vzz_1e21_V_per_m2": -1.81, "asymmetry": 0.21, "isotope": "61Ni", "quadrupole_coupling_size_MHz": 7.09, "highest_NQR_line_MHz": 3.57}}}, "ground_state": {"method": "r²SCAN", "program": "our DFT code", "energy_above_hull_meV_per_atom": 40, "magnetic_order": "ferromagnetic"}, "notes_on_the_results": {"notes": ["In 10²¹ V/m², Vzz comes out as +0.14 (asymmetry 0.00) at W. That isn't given as a value, since it changes much with the k-points.", "By Löwdin's projections, Cr's d orbitals hold 5.10 electrons, and dxy + dx²−y² − (dxz + dyz)/2 − dz² is −0.03, with z along the axis of Vzz. These counts move charge from anions to cations, so they compare only between sites with like neighbours, and to about 0.03 electron. A positive imbalance makes Vzz more positive, but uneven p orbitals, which aren't counted, often outweigh it.", "At Ni1, Ni2, Ni3 and Ni4, a coarser mesh of k-points may change the gradient by up to a quarter, or by 0.04 × 10²¹ V/m² where it is small."]}, "run_times": {"this_property": ["Our DFT code, r²SCAN single point with electric field gradients, 2 runs (12 atoms, spin-polarised): 65 s (726 k-points) and 2.0 min (1,296 k-points) on 16 vCPUs (Intel Xeon).", "Our DFT code, r²SCAN single point (12 atoms, 784 k-points, spin-polarised): 39 s on 16 vCPUs (AMD EPYC).", "Together these used 59 vCPU-minutes."]}}